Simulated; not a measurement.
{"formula": "Ca2Ru2O7", "space_group": "Ima2", "property": "electric field gradients and quadrupole couplings", "method": {"name": "r²SCAN", "program": "dft", "known_error": "In our tests on 74 crystals, none a known magnet or with a U, 83 quadrupole couplings lay typically 10% from the measured ones, but small ones can be far off, and in four salts with nearly degenerate d orbitals Fe's Mössbauer splittings were mostly 1.6 to 3 times too large."}, "notes": ["The gradients are for atoms at rest. Vzz is the tensor's principal value of largest size. A coupling is the size of eQVzz/h, for the isotope's tabulated quadrupole moment Q (Stone, IAEA, INDC(NDS)-0833, 2021). A site's number counts its element's sites in the structure's order.", "The gradients are those of the magnetic state, whose order, uneven filling of the orbitals or slight distortion can give a site a gradient or an asymmetry that the structure's symmetry forbids. Where it makes a site's atoms differ, the largest is given. An NQR line leaves out the hyperfine field of that order, which would split it.", "The remaining notes are on the crystal's structure and ground state.", "r²SCAN can choose the wrong magnetic order, or give one to a crystal that really has none."], "caution": "Some of these results are doubtful; see the notes after them.", "structure": {"cell": {"a": 10.087, "b": 7.385, "c": 7.158}, "sites": [["Ca", "4a", 0, 0, 0], ["Ca", "4b", 0.25, 0.2316, 0.2523], ["Ru", "4a", 0, 0, 0.5037], ["Ru", "4b", 0.25, 0.7497, 0.7536], ["O", "4b", 0.25, 0.6631, 0.5013], ["O", "8c", 0.0949, 0.229, 0.5], ["O", "8c", 0.1173, 0.57, 0.2031], ["O", "8c", 0.1186, 0.5609, 0.7931]], "relaxed_in": "r²SCAN", "starting_structure": "a guess, made by putting other elements into another crystal's structure, and relaxing or resizing it with learned potentials"}, "values": {"sites": {"Ca1": {"Vzz_1e21_V_per_m2": -6.18, "asymmetry": 0.81, "isotope": "43Ca", "quadrupole_coupling_size_MHz": 6.1, "highest_NQR_line_MHz": 1.22}, "Ca2": {"Vzz_1e21_V_per_m2": 4.98, "asymmetry": 0.17, "isotope": "43Ca", "quadrupole_coupling_size_MHz": 4.91, "highest_NQR_line_MHz": 1.05}, "Ru1": {"Vzz_1e21_V_per_m2": -7.99, "asymmetry": 0.51, "isotope": "101Ru", "quadrupole_coupling_size_MHz": 88.8, "highest_NQR_line_MHz": 25.5}, "Ru2": {"Vzz_1e21_V_per_m2": 1.55, "asymmetry": 0.39, "isotope": "101Ru", "quadrupole_coupling_size_MHz": 17.2, "highest_NQR_line_MHz": 5.02}, "O1": {"Vzz_1e21_V_per_m2": 6.42, "asymmetry": 0.02, "Vzz_axis": "along c", "isotope": "17O", "quadrupole_coupling_size_MHz": 3.97, "highest_NQR_line_MHz": 1.19}, "O2": {"Vzz_1e21_V_per_m2": 6.61, "asymmetry": 0.08, "Vzz_axis": "towards a neighbouring Ru", "isotope": "17O", "quadrupole_coupling_size_MHz": 4.09, "highest_NQR_line_MHz": 1.23}, "O3": {"Vzz_1e21_V_per_m2": 7.65, "asymmetry": 0.62, "Vzz_axis": "at 20° to its shortest bond (to Ru)", "isotope": "17O", "quadrupole_coupling_size_MHz": 4.73, "highest_NQR_line_MHz": 1.33}, "O4": {"Vzz_1e21_V_per_m2": 8.4, "asymmetry": 0.7, "Vzz_axis": "at 23° to its shortest bond (to Ru)", "isotope": "17O", "quadrupole_coupling_size_MHz": 5.2, "highest_NQR_line_MHz": 1.45}}}, "ground_state": {"method": "r²SCAN", "program": "dft", "energy_above_hull_meV_per_atom": 0, "magnetic_order": "antiferromagnetic"}, "notes_on_the_results": {"notes": ["By Löwdin's projections, O2's p orbital along the axis of Vzz holds 1.56 electrons, and the two across it 1.71 each on average; O3's p orbital along the axis of Vzz holds 1.51 electrons, and the two across it 1.69 each on average; O4's p orbital along the axis of Vzz holds 1.50 electrons, and the two across it 1.71 each on average. These counts move charge from anions to cations, so they compare only between sites with like neighbours, and to about 0.03 electron. In our tests such counts followed large changes of a gradient, but not always those of about 10%.", "Where the asymmetry is near 1, Vzz's sign and axis say little.", "The remaining notes are on the crystal's structure and ground state.", "The crystal's relaxation began in space group Imma with 22 atoms in the primitive cell, and didn't keep that symmetry.", "Without a U, the gap in r²SCAN of a compound with moments on an open d shell can be several times too narrow.", "The ground state leaves out spin–orbit coupling, which is strong on Ru, and can change or remove the moments, and with them the order and any gap."]}, "run_times": {"this_property": ["r²SCAN single point with electric field gradients (44 atoms, 72 k-points, spin-polarised): 81 s on 16 vCPUs (AMD EPYC).", "r²SCAN single point (44 atoms, 72 k-points, spin-polarised): 82 s on 16 vCPUs (AMD EPYC).", "Together these used 43 vCPU-minutes."]}}